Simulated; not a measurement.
{"formula": "Cs2CaMnCl6", "space_group": "Fm-3m", "property": "refractive index and optical absorption", "method": {"name": "r²SCAN+U+rVV10 by independent particles, moved to HSE06's gap, without excitons, local fields, phonons or spin–orbit coupling", "program": "dft", "known_error": "We have no test on magnets, and in our tests on 54 other crystals with direct gaps over 1.2 eV, it missed the refractive index measured below the gap by 3% on average."}, "notes": ["In a magnet one shift for all transitions is crude, and those within an ion's own shell, which colour many such crystals, are missing.", "The onsets share the error of HSE06's gap. We have no test on such salts of divalent manganese, and in our tests on ten ionic halides without moments, to which it gave 4 to 6 eV, HSE06 was 1.1 to 2.6 eV narrower than the measured band gap.", "The remaining notes are on the crystal's structure and ground state.", "In our tests on five chlorides and bromides, the gap in r²SCAN with a U was up to 1.5 eV too narrow.", "r²SCAN+U+rVV10 can choose the wrong magnetic order, or give one to a crystal that really has none."], "caution": "Some of these results are doubtful; see the notes after them.", "values": {"refractive_index_at_long_wavelengths": 1.71, "electronic_permittivity": 2.94, "refractive_index_at_589_nm": 1.74, "abbe_number": 46, "onset_of_direct_absorption_at_1_per_μm_eV": 6.43, "onset_above_band_gap_eV": 0.68, "onset_of_direct_absorption_at_10_per_μm_eV": 6.74, "direct_absorption_at_589_nm_per_μm": 0, "efficiency_of_an_ideal_solar_cell_0.5_μm_thick_by_direct_absorption_percent": 0.0}, "structure": {"cell": {"a": 10.443}, "sites": [["Cs", "8c", 0.25, 0.25, 0.25], ["Ca", "4a", 0, 0, 0], ["Mn", "4b", 0.5, 0.5, 0.5], ["Cl", "24e", 0.2577, 0, 0]], "relaxed_in": "r²SCAN+U+rVV10 (U = 1.7 eV on Mn)", "starting_structure": "a calculated one from the Alexandria database"}, "ground_state": {"method": "r²SCAN+U+rVV10", "program": "dft", "energy_above_hull_meV_per_atom": 0, "magnetic_order": "antiferromagnetic"}, "notes_on_the_results": {"notes": ["Every transition is moved up by 0.89 eV, which makes the least direct gap 5.76 eV, as in HSE06. That is also its band gap, to within 0.02 eV.", "The transition across r²SCAN+U+rVV10's least direct gap is forbidden or nearly so: its Kane energy 2|p|²/m is under 0.01 eV. The first transition at that point whose mean Kane energy is 1 eV or more lies 0.83 eV higher.", "Direct absorption that is under 1 per μm, but can still matter in a thick piece, begins at the least direct gap of 5.76 eV.", "Some polarisation reaches 1 per μm at 5.81 eV, but from 5.86 to 6.42 eV none does, and only at 6.44 eV do they all. In between, the strongest absorption falls back to 0.00 per μm, at 6.28 eV.", "Up to 13 eV, the mean ε₂, smoothed by 0.1 eV, has 6 peaks, of which the lowest in energy and the most prominent are 1.9 at 7.3 eV, 4.1 at 9.0 eV, 4.3 at 9.5 eV and 3.7 at 10.8 eV.", "A weaker band lies below the main absorption, and the onset at 1 per μm may be either's.", "The remaining notes are on the crystal's structure and ground state.", "The spins lie 7.4 Å or more apart and hardly couple, so they would be paramagnetic at all but the lowest temperatures."]}, "run_times": {"this_property": ["HSE06 single point with band energies (20 atoms, 16 k-points, bands at 2 k-points, spin-polarised): 61 s on 16 vCPUs (Intel Xeon).", "r²SCAN+U+rVV10 single point with independent-particle optics (20 atoms, 64 k-points, 206 bands, k·p interpolation between the k-points, spin-polarised): 62 s on 16 vCPUs (Intel Xeon).", "r²SCAN+U+rVV10 single point with independent-particle optics (20 atoms, 64 k-points, 1 k-point for the optics, 76 empty bands, spin-polarised): 49 s on 16 vCPUs (Intel Xeon).", "Together these used 46 vCPU-minutes."]}}